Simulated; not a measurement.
{"formula": "Ba2BiInO6", "space_group": "Fm-3m", "property": "effective masses", "method": {"name": "HSE06 with spin–orbit coupling for the holes and without phonons, as the bare bands' conductivity masses, averaged over each edge's carriers at 300 K", "program": "dft"}, "notes": ["The remaining notes are on the crystal's structure and ground state.", "The ground state's two gaps alone don't show whether spin–orbit coupling has inverted the bands.", "The gap of an oxide of Zn, Cd, In or tetravalent Sn in r²SCAN is often half the real one."], "caution": "Some of these results are doubtful; see the notes after them.", "structure": {"cell": {"a": 8.463}, "sites": [["Ba", "8c", 0.25, 0.25, 0.25], ["Bi", "4a", 0, 0, 0], ["In", "4b", 0.5, 0.5, 0.5], ["O", "24e", 0.247, 0, 0]], "relaxed_in": "r²SCAN", "starting_structure": "a calculated one from the Materials Cloud three-dimensional crystals database, as copied in the data set Massive Atomic Diversity"}, "values": {"electron_mass_mₑ": 0.15, "electron_density_of_states_mass_mₑ": 0.15, "effective_density_of_conduction_states_at_300_K_per_cm3": 1.4e+18, "hole_mass_mₑ": 0.92, "hole_density_of_states_mass_mₑ": 5.2, "effective_density_of_valence_states_at_300_K_per_cm3": 3e+20}, "ground_state": {"method": "r²SCAN", "program": "dft", "energy_above_hull_meV_per_atom": 0, "magnetic_order": "none"}, "notes_on_the_results": {"notes": ["Electrons at 300 K, from the DFT code's levels in HSE06, without spin–orbit coupling, which in r²SCAN hardly moves the levels near the edge. The sums are on a k-mesh of 55,296 points, which is filled where there are carriers. HSE06's levels were found at 18 distinct points, and give a gap of 0.89 eV. The electrons lie in one valley at Γ.", "Over all their valleys, the conductivity mass is 0.15 mₑ in all directions. The density-of-states mass is 0.15 mₑ, and so the complexity factor is 1.0, which is that mass over the conductivity mass's harmonic mean in all three directions, both unrounded, to the power 3/2. Among the calculated states within 0.1 eV of the edge, the next band lies at least 5.42 eV higher at the same wavevector.", "Holes at 300 K, from the DFT code's levels in HSE06, with spin–orbit coupling. The sums are on a k-mesh of 16,384 points, which is filled where there are carriers. HSE06's levels were found at 274 distinct points, and give a gap of 0.90 eV. The holes lie in one valley at Γ.", "Over all their valleys, the conductivity mass is 0.92 mₑ in all directions. The density-of-states mass is 5.23 mₑ, and so the complexity factor is 13.5, which is that mass over the conductivity mass's harmonic mean in all three directions, both unrounded, to the power 3/2. Somewhere among the calculated states within 0.1 eV of the edge, the band meets the next."], "on_the_method": {"known_error": "We have no test on so narrow a gap, and in our tests on 15 crystals without moments and with gaps over 1 eV, HSE06's electron masses were typically 10% from the measured ones, while holes' are less sure."}}, "run_times": {"this_property": ["HSE06 single point (10 atoms, 5×5×5 k-mesh): 15 s on 16 vCPUs (AMD EPYC).", "HSE06 single point with band energies, 9 runs (10 atoms, 5×5×5 k-mesh): from 21 s (bands at 1 k-point) to 1.8 min (bands at 2 k-points) on 16 vCPUs, summing to 6.2 min.", "r²SCAN single point with band energies, 2 runs (10 atoms, 4×4×4 k-mesh, bands at 18 k-points): 3 to 6 s each on 4 vCPUs.", "r²SCAN+SOC single point with band energies, 5 runs (10 atoms, 4×4×4 k-mesh): from 10 s (bands at 2 k-points) to 27 s (bands at 1 k-point) on 4 vCPUs, summing to 1.8 min.", "HSE06+SOC single point with band energies, 20 runs (10 atoms, 4×4×4 k-mesh): from 3.5 min (bands at 3 k-points) to 12 min (bands at 12 k-points) on 16 vCPUs, summing to 3.0 h.", "Together these used 49 vCPU-hours."]}}